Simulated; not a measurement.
{"material": "amorphous SiO₂/largely crystalline HfO₂ with an oxide layer of 50% Mg and 50% Sr, at 10.9×10¹⁴ cations/cm²", "family": "thinner and thicker dipole layers between amorphous silica and largely crystalline hafnia", "design": {"dopant": "Mg", "codopant": "Sr", "share": 50, "cations": 12}, "added_cations_1e14_per_cm2": {"Mg": 5.44, "Sr": 5.44}, "method": "Learned potentials made this structure. NEP89 quenched the two films, and PET-MAD relaxed them, and then, with every mass set to 25 u, melted the middle of the stack at 5000 K, held it at 3200 K for 4.5 ps, cooled it to 1400 K in 9 ps and then to 100 K, and relaxed it. r²SCAN at 500 eV (PAW, Γ point, dipole correction) then relaxed it for up to 12 steps, towards 0.12 eV/Å. Atoms tagged 0 stayed where the potentials put them, and those tagged 2 moved as one body. The undoped stacks' and crystalline oxides' values were calculated beforehand in the DFT code, with the same PAW files. A threshold shift is the vacuum step of a blank, which is the same stack with a layer of HfO₂, less this stack's. The blank's layer has as many cations as this one. What HSE06 adds to the blank is taken from a blank with eight. No cell was tested for whether bonds still join the silica to the hafnia.", "check_against_measurements": "At this dose the method failed its check. With La, Al and Y, mean shifts from the blank were 0.37 V off, where predicting no shift gives 0.29, though the three came out in the measured order. From the stack with no layer, which wasn't the check's zero, they were 0.20 V off. The measured values were interpolated or scaled from other doses, and the other elements and quantities are unchecked at this one. Measured with Mg alone, in other stacks: −0.2 V (Ritzenthaler et al., ICICDT 2015) and −0.5 V (Sato et al., VLSI Symposium 2008), both at unknown doses. Measured with Sr alone, in other stacks: the most negative of five caps of unknown dose (Kirsch et al., Applied Physics Letters, 2008), whose shifts were 0.25 to 0.6 V in size (Sivasubramani et al., VLSI Symposium 2007).", "limits": "There is no silicon channel, gate metal or fixed charge, and the layer was put at the interface by hand. The potentials have no explicit long-range electrostatics. PET-MAD's energies favour large dipoles more than r²SCAN's do, so it probably exaggerates differences between layers. The slab's free faces can set its gap. The melt's height is fixed by an assumed volume for each oxide, which the added thickness mostly repeats.", "note": "This is one small glass. Its step scatters from glass to glass by 0.6 to 1.2 V, depending on the layer, so only the mean of many is a prediction. A state's shares are as the DFT code divides it among the atoms, and another division would give other shares.", "zero_of_the_shifts": "The blank only adds HfO₂ to HfO₂, which should shift nothing, yet its vacuum step lies 0.41 ± 0.05 V from that of the stack with no layer, for an unknown cause. So the zero of these shifts is unsure by about that much, and those from the blank were mostly more negative than the measured ones.", "threshold_shift_of_all_cells_V": {"mean": -1.234, "standard_error": 0.091, "cells": 128, "mean_from_the_stack_with_no_layer": -0.824}, "r2SCAN": {"vacuum_step_hafnia_less_silica_eV": -0.294, "slab_gap_eV": 3.97, "highest_filled_state_shares": {"Si": 0.0, "O": 0.94, "Hf": 0.03, "Sr": 0.01, "Mg": 0.01}, "lowest_empty_state_shares": {"Si": 0.19, "O": 0.71, "Hf": 0.02, "Sr": 0.06, "Mg": 0.02}, "threshold_shift_V": -1.956, "largest_force_left_eV_per_angstrom": 0.406, "dopants": {"Mg": {"effective_coordination_number": 3.76, "oxygen_bond_angstrom": 1.983, "share_of_its_oxygens_on_Si": 0.29, "share_of_its_oxygens_on_Hf": 0.62}, "Sr": {"effective_coordination_number": 5.21, "oxygen_bond_angstrom": 2.509, "share_of_its_oxygens_on_Si": 0.34, "share_of_its_oxygens_on_Hf": 0.59}}, "Si_O_Si_bridges": 45, "oxygens_on_one_Si": 6, "O_O_bonds": 0}, "structure_from_the_learned_potentials": {"cell_angstrom": [10.5, 10.5, 30.0], "elements": "Si O O O O Si Si O O O Si O Si O O Si Si O Si Si O O O O O O O Si O O Si O O O O O O O Si O Si Si O O Si O Si O O O O Si O O O O Si O O O Si O O Si O O Si O O Si Si Si O Hf Hf O O O O O O O O Hf O Hf O O O O O Hf O Hf O Hf O O O O O Hf Hf O O Hf Hf O O O O O Hf Hf O O O O Hf Hf O O O O Hf Hf O O O O Hf Hf O O Hf Hf O Hf Hf O O O Hf O O O O O Sr Mg Mg O O Mg O Mg Sr Sr O Sr Sr Mg O Mg Sr O O O", "tags": "000001011011011100101010101100101100001101100101011011011110000110100100221222121111112221212121122121112212111222111122122112111222222112212211111111111111111111111111", "positions_angstrom": [[2.89, 8.423, 5.966], [7.888, 6.806, 6.314], [8.286, 2.009, 7.292], [9.665, 8.575, 5.818], [4.387, 8.602, 5.39], [9.133, 2.846, 11.775], [6.776, 9.222, 8.847], [4.196, 3.41, 9.986], [1.013, 5.356, 13.269], [8.072, 8.752, 7.983], [0.799, 9.899, 12.596], [0.129, 5.639, 10.671], [1.938, 3.24, 7.033], [7.377, 0.028, 9.617], [7.115, 5.386, 13.524], [9.074, 5.394, 10.159], [1.843, 8.073, 8.507], [3.144, 2.26, 6.553], [9.176, 8.452, 14.396], [1.388, 6.0, 6.507], [5.99, 1.91, 10.718], [4.971, 0.527, 5.8], [1.532, 8.42, 12.57], [1.742, 9.541, 5.608], [5.986, 7.344, 12.361], [8.966, 5.626, 8.502], [8.07, 6.316, 11.046], [7.45, 6.592, 12.568], [0.643, 9.047, 7.965], [0.4, 2.81, 6.728], [0.573, 1.163, 10.245], [2.182, 4.626, 6.27], [4.001, 8.81, 11.676], [9.241, 3.361, 13.267], [7.006, 9.18, 5.555], [5.868, 2.868, 6.245], [1.496, 6.551, 8.039], [10.315, 5.756, 6.21], [2.621, 7.954, 11.469], [6.079, 8.31, 9.973], [8.16, 8.385, 6.389], [7.055, 0.714, 11.03], [8.262, 1.418, 11.782], [10.125, 0.452, 6.338], [8.85, 5.644, 6.878], [2.217, 1.535, 10.196], [0.329, 9.528, 6.428], [2.111, 8.38, 10.02], [4.987, 1.571, 8.304], [0.054, 2.319, 11.221], [2.669, 6.36, 11.541], [9.874, 1.693, 7.31], [0.37, 10.26, 11.034], [6.204, 10.104, 11.907], [2.157, 7.042, 5.53], [10.032, 9.68, 13.582], [5.614, 8.606, 11.492], [2.085, 3.944, 11.283], [10.125, 7.333, 15.016], [5.635, 9.435, 7.72], [4.702, 1.822, 6.711], [6.578, 3.609, 8.606], [3.113, 8.473, 7.582], [1.354, 5.332, 11.728], [1.826, 0.497, 13.097], [1.97, 3.516, 8.617], [2.601, 3.141, 10.016], [10.328, 1.296, 8.794], [8.047, 4.34, 6.414], [5.494, 2.678, 9.373], [7.188, 3.207, 7.136], [5.518, 9.542, 6.107], [3.504, 2.146, 22.782], [0.003, 0.675, 24.175], [5.145, 3.389, 18.262], [6.999, 2.145, 22.787], [5.248, 4.633, 24.552], [5.254, 7.074, 24.603], [5.366, 8.708, 20.915], [5.255, 9.882, 24.548], [3.532, 2.255, 18.578], [8.75, 3.957, 16.187], [8.85, 8.633, 20.959], [3.356, 9.35, 20.272], [4.903, 7.661, 17.313], [0.097, 4.248, 20.386], [0.0, 4.673, 22.595], [10.498, 7.397, 22.79], [0.009, 9.924, 22.591], [8.58, 0.808, 20.242], [1.756, 9.879, 24.546], [5.694, 7.54, 19.113], [3.501, 4.674, 22.596], [3.622, 5.445, 20.545], [0.001, 2.148, 22.789], [7.384, 5.082, 20.427], [3.137, 9.582, 18.317], [3.502, 7.394, 22.792], [8.749, 4.633, 24.551], [9.293, 5.858, 20.284], [7.006, 7.392, 22.784], [3.975, 9.297, 16.48], [8.487, 2.75, 17.777], [1.611, 8.554, 21.002], [1.756, 1.821, 24.598], [3.504, 0.675, 24.173], [5.293, 1.716, 15.589], [8.748, 7.077, 24.61], [6.834, 9.279, 18.714], [0.755, 2.315, 15.427], [8.771, 3.544, 21.054], [3.508, 9.919, 22.592], [7.002, 5.927, 24.179], [8.75, 3.263, 23.077], [4.821, 3.463, 20.821], [5.571, 6.013, 20.702], [6.41, 1.82, 17.426], [3.972, 2.425, 14.022], [7.001, 0.677, 24.178], [8.751, 8.513, 23.075], [4.968, 0.602, 20.413], [1.749, 4.629, 24.551], [8.756, 9.886, 24.543], [7.241, 6.374, 18.805], [3.464, 1.924, 20.499], [1.751, 8.51, 23.075], [4.982, 3.678, 16.325], [8.982, 0.99, 17.132], [1.899, 0.6, 20.328], [5.249, 1.826, 24.605], [5.251, 3.265, 23.077], [5.255, 8.511, 23.076], [1.745, 7.072, 24.604], [7.002, 9.923, 22.594], [10.497, 5.925, 24.18], [6.977, 10.247, 20.461], [1.864, 3.31, 20.985], [1.752, 3.263, 23.075], [3.499, 5.925, 24.182], [1.437, 5.834, 20.211], [8.75, 1.826, 24.604], [7.003, 4.67, 22.596], [10.461, 7.519, 20.278], [10.266, 3.236, 18.69], [6.864, 2.125, 14.503], [3.616, 7.365, 19.759], [5.686, 10.207, 15.847], [1.831, 5.339, 15.735], [2.333, 6.701, 17.69], [7.34, 10.254, 17.005], [0.406, 4.169, 15.01], [0.094, 7.742, 18.396], [8.353, 7.797, 13.155], [10.403, 0.46, 20.909], [7.051, 3.744, 18.989], [7.721, 3.868, 14.48], [8.842, 6.824, 17.086], [3.979, 1.064, 12.161], [2.785, 8.132, 15.443], [9.179, 1.203, 14.756], [3.905, 4.835, 14.63], [2.296, 1.589, 14.655], [3.302, 0.723, 16.026], [1.442, 6.937, 14.622], [1.432, 1.307, 17.671], [8.644, 3.866, 10.594], [8.344, 9.147, 15.564], [3.935, 4.967, 18.669]]}, "structure_after_r2SCAN": {"cell_angstrom": [10.5, 10.5, 30.0], "elements": "Si O O O O Si Si O O O Si O Si O O Si Si O Si Si O O O O O O O Si O O Si O O O O O O O Si O Si Si O O Si O Si O O O O Si O O O O Si O O O Si O O Si O O Si O O Si Si Si O Hf Hf O O O O O O O O Hf O Hf O O O O O Hf O Hf O Hf O O O O O Hf Hf O O Hf Hf O O O O O Hf Hf O O O O Hf Hf O O O O Hf Hf O O O O Hf Hf O O Hf Hf O Hf Hf O O O Hf O O O O O Sr Mg Mg O O Mg O Mg Sr Sr O Sr Sr Mg O Mg Sr O O O", "tags": "000001011011011100101010101100101100001101100101011011011110000110100100221222121111112221212121122121112212111222111122122112111222222112212211111111111111111111111111", "positions_angstrom": [[2.89, 8.423, 5.966], [7.888, 6.806, 6.314], [8.286, 2.009, 7.292], [9.665, 8.575, 5.818], [4.387, 8.602, 5.39], [9.091, 2.825, 11.762], [6.776, 9.222, 8.847], [4.19, 3.409, 9.972], [1.266, 5.519, 13.223], [8.072, 8.752, 7.983], [0.754, 9.897, 12.548], [0.128, 5.617, 10.692], [1.938, 3.24, 7.033], [7.353, 0.042, 9.589], [7.364, 5.581, 13.636], [9.086, 5.371, 10.159], [1.843, 8.073, 8.507], [3.144, 2.26, 6.553], [9.022, 8.587, 14.265], [1.388, 6.0, 6.507], [5.982, 1.9, 10.714], [4.971, 0.527, 5.8], [1.458, 8.408, 12.477], [1.742, 9.541, 5.608], [5.966, 7.287, 12.314], [8.966, 5.626, 8.502], [8.08, 6.306, 11.017], [7.498, 6.679, 12.528], [0.643, 9.047, 7.965], [0.4, 2.81, 6.728], [0.555, 1.176, 10.257], [2.182, 4.626, 6.27], [3.984, 8.799, 11.685], [9.07, 3.322, 13.247], [7.006, 9.18, 5.555], [5.868, 2.868, 6.245], [1.496, 6.551, 8.039], [10.315, 5.756, 6.21], [2.594, 7.982, 11.415], [6.064, 8.31, 9.959], [8.16, 8.385, 6.389], [7.035, 0.689, 11.021], [8.264, 1.367, 11.742], [10.125, 0.452, 6.338], [8.85, 5.644, 6.878], [2.203, 1.538, 10.196], [0.329, 9.528, 6.428], [2.12, 8.495, 9.981], [4.987, 1.571, 8.304], [0.042, 2.33, 11.238], [2.691, 6.402, 11.285], [9.874, 1.693, 7.31], [0.302, 10.264, 10.998], [6.176, 10.083, 11.884], [2.157, 7.042, 5.53], [10.015, 9.775, 13.578], [5.591, 8.576, 11.485], [2.095, 3.949, 11.284], [9.85, 7.41, 14.924], [5.635, 9.435, 7.72], [4.702, 1.822, 6.711], [6.578, 3.609, 8.606], [3.113, 8.473, 7.582], [1.433, 5.382, 11.674], [1.828, 0.462, 13.016], [1.97, 3.516, 8.617], [2.595, 3.138, 10.021], [10.328, 1.296, 8.794], [8.047, 4.34, 6.414], [5.493, 2.677, 9.378], [7.188, 3.207, 7.136], [5.518, 9.542, 6.107], [3.244, 2.41, 22.63], [-0.257, 0.94, 24.024], [4.854, 3.513, 18.183], [6.739, 2.41, 22.635], [4.988, 4.898, 24.4], [4.994, 7.339, 24.451], [5.113, 8.939, 20.778], [4.995, 10.147, 24.397], [3.18, 2.426, 18.456], [8.498, 3.832, 16.304], [8.736, 8.993, 20.77], [3.078, 9.52, 20.105], [4.685, 7.76, 17.197], [-0.164, 4.411, 20.22], [-0.26, 4.938, 22.443], [10.238, 7.661, 22.638], [-0.252, 10.189, 22.439], [8.133, 1.164, 19.879], [1.496, 10.144, 24.394], [5.45, 7.697, 18.997], [3.24, 4.939, 22.445], [3.362, 5.601, 20.389], [-0.259, 2.413, 22.637], [7.122, 5.265, 20.261], [2.872, 9.63, 18.136], [3.241, 7.659, 22.641], [8.489, 4.898, 24.399], [9.044, 6.038, 20.087], [6.745, 7.657, 22.632], [3.763, 9.327, 16.287], [8.17, 2.548, 18.02], [1.345, 8.747, 20.842], [1.495, 2.086, 24.447], [3.244, 0.94, 24.022], [5.062, 1.795, 15.544], [8.487, 7.342, 24.458], [6.519, 9.454, 18.618], [0.559, 2.186, 15.525], [8.51, 3.741, 20.883], [3.247, 10.184, 22.44], [6.742, 6.191, 24.027], [8.49, 3.528, 22.926], [4.517, 3.644, 20.649], [5.323, 6.192, 20.56], [6.107, 1.853, 17.434], [3.72, 2.482, 14.005], [6.74, 0.942, 24.026], [8.491, 8.778, 22.923], [4.622, 0.804, 20.226], [1.489, 4.894, 24.399], [8.495, 10.15, 24.391], [7.011, 6.565, 18.662], [3.084, 2.115, 20.368], [1.49, 8.775, 22.923], [4.742, 3.749, 16.244], [8.706, 0.929, 17.108], [1.609, 0.724, 20.124], [4.989, 2.091, 24.453], [4.99, 3.53, 22.925], [4.994, 8.776, 22.924], [1.485, 7.336, 24.453], [6.742, 10.187, 22.442], [10.236, 6.19, 24.029], [6.541, 10.523, 20.28], [1.615, 3.547, 20.839], [1.492, 3.528, 22.923], [3.238, 6.189, 24.03], [1.178, 6.013, 20.022], [8.489, 2.09, 24.452], [6.742, 4.935, 22.444], [10.235, 7.67, 20.121], [10.061, 3.347, 18.56], [6.613, 2.197, 14.422], [3.377, 7.535, 19.665], [5.468, 10.253, 15.685], [1.268, 5.396, 15.984], [2.085, 6.925, 17.642], [7.095, 10.231, 16.857], [-0.008, 3.95, 15.986], [-0.164, 7.952, 18.254], [8.298, 8.037, 12.912], [9.866, 0.322, 20.625], [6.745, 3.904, 18.881], [7.592, 3.905, 14.489], [8.703, 6.682, 16.951], [3.988, 1.08, 12.212], [2.559, 8.081, 15.333], [8.942, 1.242, 14.748], [3.31, 4.787, 14.712], [2.062, 1.588, 14.58], [3.106, 0.746, 15.942], [1.127, 6.881, 14.636], [1.244, 1.1, 17.607], [8.639, 3.84, 10.552], [8.114, 9.304, 15.352], [3.693, 5.143, 18.509]]}, "run_times": ["melt and quench of 2 cells with the learned potential PET-MAD, 64 runs (168 atoms): 3,238 to 5,884 s each on 4 vCPUs (AMD EPYC, Intel Xeon).", "r²SCAN relaxation, 128 runs (168 atoms): 125 to 979 s each on 16 vCPUs (AMD EPYC, Intel Xeon).", "HSE06 single point, 4 runs (168 atoms): 448 to 914 s each on 16 vCPUs (AMD EPYC, Intel Xeon)."]}